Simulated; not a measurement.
{"formula": "LiRhGa5", "space_group": "P4/mmm", "property": "electric field gradients and quadrupole couplings", "method": {"name": "r²SCAN", "program": "dft", "known_error": "In our tests on 74 crystals, 83 quadrupole couplings of various elements lay typically 10% from the measured ones, and within 25% four times in five, though small ones can be far off."}, "notes": ["The gradients are for atoms at rest. Vzz is the tensor's principal value of largest size. A coupling is the size of eQVzz/h, for the isotope's tabulated quadrupole moment Q (Stone, IAEA, INDC(NDS)-0833, 2021). A site's number counts its element's sites in the structure's order."], "caution": "Some of these results are doubtful; see the notes after them.", "structure": {"cell": {"a": 4.31, "c": 6.076}, "sites": [["Li", "1a", 0, 0, 0], ["Rh", "1b", 0, 0, 0.5], ["Ga", "1c", 0.5, 0.5, 0], ["Ga", "4i", 0, 0.5, 0.2796]], "relaxed_in": "r²SCAN", "starting_structure": "a calculated one from the Alexandria database"}, "values": {"sites": {"Li": {"Vzz_1e21_V_per_m2": -0.07, "asymmetry": 0.0, "isotope": "7Li", "quadrupole_coupling_size_MHz": 0.066, "highest_NQR_line_MHz": 0.033}, "Rh": {"Vzz_1e21_V_per_m2": 1.97, "asymmetry": 0.0}, "Ga1": {"Vzz_1e21_V_per_m2": -3.02, "asymmetry": 0.0, "Vzz_axis": "along c", "isotope": "69Ga", "quadrupole_coupling_size_MHz": 12.5, "highest_NQR_line_MHz": 6.25}, "Ga2": {"Vzz_1e21_V_per_m2": -8.25, "asymmetry": 0.92, "Vzz_axis": "at right angles to c", "isotope": "69Ga", "quadrupole_coupling_size_MHz": 34.1, "highest_NQR_line_MHz": 19.3}}}, "ground_state": {"method": "r²SCAN", "program": "dft", "energy_above_hull_meV_per_atom": 31, "magnetic_order": "none"}, "notes_on_the_results": {"notes": ["At Ga1, a coarser mesh of k-points changes the gradient by 7%.", "By Löwdin's projections, Ga1's p orbital along the axis of Vzz holds 0.77 electrons, and the two across it 0.75 each on average; Ga2's p orbital along the axis of Vzz holds 0.80 electrons, and the two across it 0.62 each on average. These counts move charge from anions to cations, so they compare only between sites with like neighbours, and to about 0.03 electron. In our tests an imbalance of under 0.2 electron followed the gradient poorly.", "At Li and Rh, a coarser mesh of k-points may change the gradient by up to a quarter, or by 0.04 × 10²¹ V/m² where it is small.", "Where the asymmetry is near 1, Vzz's sign and axis say little."]}, "run_times": {"this_property": ["r²SCAN single point with electric field gradients (7 atoms, 3,528 k-points): 10 s on 16 vCPUs (Intel Xeon).", "r²SCAN single point with electric field gradients (7 atoms, 1,694 k-points): 24 s on 4 vCPUs (Intel Xeon).", "r²SCAN single point (7 atoms, 768 k-points): 17 s on 4 vCPUs (Intel Xeon).", "Together these used 5.4 vCPU-minutes."]}}